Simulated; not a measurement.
{"formula": "AlCl4", "space_group": "P-1", "property": "spin–orbit splittings at the band edges", "method": {"name": "r²SCAN with spin–orbit coupling", "program": "dft", "known_error": "In our tests on 11 semiconductors with no atom heavier than tellurium, r²SCAN's split-off energies were typically 5% under the measured ones (in Carrier and Wei, arXiv:cond-mat/0403409), while its gaps are usually too narrow, and its spin splittings have had only one test against measurement (Sakano et al., arXiv:1205.3005)."}, "notes": ["The bands, and so the gap, were made self-consistent with spin–orbit coupling, with no atom moved.", "The crystal has an inversion, which with time reversal keeps every level twofold, so no band's spins are split.", "Coordinates of k are in the reciprocal axes of the conventional cell.", "The remaining notes are on the crystal's structure and ground state.", "The gap of a halide in r²SCAN+rVV10 is typically 25 to 35% too narrow, by our tests."], "caution": "The crystal's structure or ground state is in some doubt; see the notes after the results.", "values": {"r²SCAN_gap_without_the_coupling_eV": 3.27, "r²SCAN_gap_with_the_coupling_eV": 3.26, "valence_top_at": "Γ", "conduction_bottom_at": "zone-boundary point k = (0.5, 0.5, 0)", "valence_spin_splitting_meV": 0, "valence_spin_splitting_coefficient_α_eV_Å": 0, "conduction_spin_splitting_meV": 0, "conduction_spin_splitting_coefficient_α_eV_Å": 0}, "structure": {"cell": {"a": 6.291, "b": 6.606, "c": 6.882, "alpha": 89.6, "beta": 93.16, "gamma": 68.92}, "sites": [["Al", "2i", 0.2309, 0.0354, 0.4079], ["Cl", "2i", -0.0126, 0.2005, 0.626], ["Cl", "2i", 0.1724, 0.1586, 0.1204], ["Cl", "2i", 0.3369, 0.5951, 0.9634], ["Cl", "2i", 0.4609, 0.2481, 0.5114]], "relaxed_in": "r²SCAN+rVV10", "starting_structure": "a calculated one from the Open Quantum Materials Database"}, "ground_state": {"method": "r²SCAN+rVV10", "program": "dft", "energy_above_hull_meV_per_atom": 58, "magnetic_order": "none"}, "notes_on_the_results": {"notes": ["Without the coupling, neither edge is a threefold level that lies clear of the other bands, so no split-off energy is given.", "The remaining notes are on the crystal's structure and ground state.", "The crystal's relaxation moved far from the starting structure.", "Another structure of this formula, one from OQMD in space group C2/m, lies 25 meV per atom below the crystal."]}, "run_times": {"this_property": ["r²SCAN single point (10 atoms, 48 k-points): 10 s on 4 vCPUs (Intel Xeon).", "r²SCAN single point (10 atoms, 150 k-points): 8 s on 16 vCPUs (Intel Xeon).", "r²SCAN single point with band energies (10 atoms, 48 k-points, bands at 155 k-points): 11 s on 16 vCPUs (Intel Xeon).", "r²SCAN single point with band energies (10 atoms, 48 k-points, bands at 52 k-points): 22 s on 4 vCPUs (Intel Xeon).", "r²SCAN+SOC single point with band energies (10 atoms, 48 k-points, with a search for the band edges over many further k-points): 18 s on 16 vCPUs (Intel Xeon).", "Together these used 12 vCPU-minutes."]}}